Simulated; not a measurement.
{"formula": "V3GeN", "space_group": "Cmcm", "property": "relaxed structure and formation energy", "method": {"name": "r²SCAN", "program": "dft", "known_error": "On compounds other than oxides and halides in our tests, it missed measured formation enthalpies by 0.06 eV per atom and volumes by 1.6% on average."}, "notes": ["A learned potential took the relaxation's first steps, and DFT finished it. No distortion of lower symmetry was looked for, except any that an order of spins or orbitals brings, so the crystal may be unstable against one.", "The hull is built from a list of measured and predicted phases of these elements, in the same method. Most of those were relaxed by a learned potential and then loosely by DFT, which in a few left the potential's cell as it was.", "In our tests the cohesive energies of 22 transition metals missed by 0.4 eV per atom on average, and a compound carries its elements' errors in proportion.", "The states at the Fermi level are averaged over about 0.1 eV.", "A label such as V1 counts that element's sites, in the structure's order.", "The formation energy is relative to bcc V, diamond Ge and N₂ molecules."], "structure": {"cell": {"a": 3.031, "b": 10.037, "c": 7.709}, "sites": [["V", "4c", 0, 0.0358, 0.25], ["V", "8f", 0, 0.3734, 0.0459], ["Ge", "4c", 0, 0.742, 0.25], ["N", "4a", 0, 0, 0]], "relaxed_in": "r²SCAN", "before_relaxation": {"source": "a calculated one from the Materials Project", "space_group": "Cmcm", "cell": {"a": 3.031, "b": 10.016, "c": 7.747}, "sites": [["V", "4c", 0, 0.0352, 0.25], ["V", "8f", 0, 0.3723, 0.0459], ["Ge", "4c", 0, 0.7418, 0.25], ["N", "4a", 0, 0, 0]]}}, "values": {"formation_energy_eV_per_atom": -0.802, "energy_above_hull_meV_per_atom": 15, "cohesive_energy_eV_per_atom": 5.34, "band_gap_eV": 0.0, "states_at_fermi_level_per_eV_per_atom": 0.73, "unenhanced_sommerfeld_coefficient_mJ_per_K2_per_mol_of_atoms": 1.72, "density_g_per_cm3": 6.78, "volume_Å3_per_atom": 11.73, "magnetic_order": "none", "dimensions_of_bonding": 3, "is_polar": false, "nearest_neighbours_Å": {"V–N": 1.96, "V–Ge": 2.55}, "neighbours": {"V1": "2 N at 1.96 Å (159° apart), 3 Ge (2 at 2.57 and 1 at 2.95 Å) and 10 V (4 at 2.73, 4 at 2.89 and 2 at 3.03 Å)", "V2": "2 N at 2.01 Å (98° apart), 3 Ge (2 at 2.55 and 1 at 2.56 Å) and 10 V at 2.64 to 3.15 Å", "Ge": "9 V (8 at 2.55 to 2.57 and 1 at 2.95 Å) and 2 Ge at 3.03 Å", "N": "6 V (2 at 1.96 and 4 at 2.01 Å) [NV₆ octahedron, angles 82 to 98°]"}, "lowest_mixture_of_other_formulas": [{"formula": "V10Ge6N", "space_group": "P-31m", "share_of_atoms": 0.567, "formation_energy_eV_per_atom": -0.543, "structure_is_by_analogy": true}, {"formula": "V2N", "space_group": "P-31m", "share_of_atoms": 0.3, "formation_energy_eV_per_atom": -1.094, "structure_is_from": "the Materials Project"}, {"formula": "VN", "space_group": "P-6m2", "share_of_atoms": 0.133, "formation_energy_eV_per_atom": -1.355, "structure_is_from": "the Materials Project"}], "energy_above_that_mixture_meV_per_atom": 15}, "notes_on_the_results": {"notes": ["Learned potentials relaxed some other structures of this formula and put them higher, and DFT didn't calculate them. The nearest is in space group P-42_1m, and is estimated to lie about 90 meV per atom higher.", "The relaxed crystal is itself among the listed phases, one from the Materials Project, and the Materials Project or the COD lists a sample in its space group.", "Weak moments appear on a coarse mesh of k-points, but not on the finest."]}, "run_times": {"relaxation_and_ground_state": ["r²SCAN single point, 15 runs: from 12 s (10 atoms, 288 k-points, light settings) to 20 min (20 atoms, 144 k-points, spin-polarised, light settings) on 4 vCPUs, summing to 68 min.", "r²SCAN single point, 14 runs (spin-polarised): from 17 s (10 atoms, 288 k-points, light settings) to 6.0 min (10 atoms, 800 k-points) on 16 vCPUs, summing to 22 min.", "r²SCAN relaxation, 3 runs (10 atoms): from 73 s (800 k-points, 5 steps) to 2.5 min (320 k-points, spin-polarised, 7 steps) on 16 vCPUs (Intel Xeon), summing to 5.9 min.", "r²SCAN single point with band energies (10 atoms, 432 k-points, bands at 318 k-points): 21 s on 16 vCPUs (Intel Xeon).", "Together these used 12 vCPU-hours."]}}